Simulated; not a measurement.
{"formula": "Ca3Al2N4", "space_group": "Pnna", "property": "Bader charges", "method": {"name": "r²SCAN, with Bader's analysis of the density", "program": "our DFT code", "known_error": "In our tests on over 100 crystals, our DFT code's and VASP's mean charges of an element differed by 0.01 e in the median, and by about 0.3 e at most, in perchlorates, where our DFT code's match a calculation with all the electrons."}, "notes": ["A Bader charge is not an oxidation state: in a salt it's usually smaller, and in an alloy it also counts how the atoms share the space.", "Our own script averages the atoms' charges, and gives any maximum of the density on a bond between two like atoms of a non-metal or metalloid to those atoms.", "The remaining notes are on the crystal's structure and ground state.", "The gap in r²SCAN is typically 20 to 30% too narrow, by our tests."], "values": {"mean_charges_e": {"Ca": 1.47, "Al": 2.44, "N": -2.32}, "mean_basin_volumes_Å3": {"Ca": 12.7, "Al": 3.9, "N": 19.4}}, "structure": {"cell": {"a": 5.637, "b": 9.724, "c": 9.019}, "sites": [["Ca", "4c", 0.25, 0, 0.0969], ["Ca", "8e", 0.1173, 0.1548, 0.4148], ["Al", "4c", 0.25, 0, 0.7703], ["Al", "4d", 0.6661, 0.25, 0.25], ["N", "8e", 0.0086, 0.0963, 0.6663], ["N", "8e", 0.1194, 0.6466, 0.6231]], "relaxed_in": "r²SCAN", "starting_structure": "a calculated one from the Open Quantum Materials Database"}, "ground_state": {"method": "r²SCAN", "program": "our DFT code", "energy_above_hull_meV_per_atom": 9, "magnetic_order": "none"}, "notes_on_the_results": {"notes": ["The remaining notes are on the crystal's structure and ground state.", "The crystal lies 9 meV per atom above another structure of this formula, a measured one (COD 4321678) in space group P2_12_12_1."]}, "run_times": {"this_property": ["Our DFT code, r²SCAN single point with Bader charges (36 atoms, 90 k-points): 10 s on 16 vCPUs (AMD EPYC)."]}}